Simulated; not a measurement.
{"material": "β-Ga₂O₃/β-Al₀.₇₅In₀.₂₅GaO₃ on β-Al₀.₇₅In₀.₂₅GaO₃(010)", "family": "junctions of β-Ga₂O₃'s alloys", "design": {"substrate": "beta-Al0.75In0.25GaO3", "face": "010", "first": "beta-Ga2O3", "second": "beta-Al0.75In0.25GaO3"}, "junction": "β-Ga₂O₃/β-Al₀.₇₅In₀.₂₅GaO₃ on β-Al₀.₇₅In₀.₂₅GaO₃(010)", "structure": "β-gallia", "substrate": "β-Al₀.₇₅In₀.₂₅GaO₃", "face": "(010)", "method": {"program": "dft", "version": "0.2.0 for most permittivities and relaxations of superlattices", "settings": "PAW at 520 eV. Each layer is relaxed in r²SCAN as a strained bulk crystal. Its band edges are those of a dielectric-dependent hybrid, which is PBE0 with its share of exact exchange set once to the inverse of the layer's electronic permittivity in r²SCAN. r²SCAN adds the shifts from a finer k-mesh and from spin–orbit coupling. The potentials at the atoms of an r²SCAN superlattice line up the two layers, whose middles are held while the interfaces relax, and the barriers are the mean of its two interfaces'."}, "check_against_measurements": {"summary": "The barrier for electrons was compared with 10 measured junctions of β-(Al,Ga)₂O₃ on β-Ga₂O₃ (Bhuiyan et al., 2020, 2021 and 2023; Wakabayashi et al., 2018), each a valence offset from photoemission plus measured gaps, with up to 52% Al, which was rounded to eighths. Its mean error was 0.07 eV in a value and 0.12 eV in a change between two junctions, but nine of the ten come from one laboratory and are uncertain by 0.15 to 0.2 eV, and four are on (100), which isn't offered here since its calculated value depends by up to 0.2 eV on where the alloy's cell is cut. The barrier for holes, on which the type of alignment rests, failed its check, and the face's effect, alloys with In or more Al, other substrates and the gaps are unchecked.", "properties": {"barrier for electrons": {"bar": "met", "least_change_taken_as_resolved": "0.2 eV"}}, "failed": {"barrier for holes": "an error in a change of 0.133 eV, against a bar of 0.06 and 0.125 for predicting no change"}}, "warnings": "An alloy is one small ordered cell, the interfaces are undoped, and the atoms don't vibrate. Whether a layer could be grown, or would relax its strain, separate or take another structure, is untested.", "definitions": "The barrier for electrons is the second layer's conduction edge less the first's, and that for holes is the first's valence edge less the second's. Of the four methods, the last is the result, and the only one that the check against measurements speaks of. The substrate only sets the lattice in the plane. Strain is positive under tension, against a lattice that in an alloy is interpolated linearly between calculated ones.", "barriers_from_the_first_layer_into_the_second_eV": {"r²SCAN": {"electrons": 0.486, "holes": -0.182}, "HSE06": {"electrons": 0.434, "holes": -0.171}, "dielectric-dependent hybrid": {"electrons": 0.518, "holes": -0.021}, "that hybrid with spin–orbit coupling": {"electrons": 0.518, "holes": -0.02}}, "calculated_alignment": "between straddling and staggered, as one barrier is under 0.1 eV", "layers": [{"material": "β-Ga₂O₃", "is_an_ordered_model_of_an_alloy": false, "strains_along_the_cell_vectors_in_the_plane_percent": [-0.33, 0.11], "principal_strains_in_the_plane_percent": [-0.44, 0.4], "strain_along_the_growth_percent": -0.03, "mean_bonds_A": {"Ga–O": 1.997, "Ga–O in tetrahedra": 1.843}, "electronic_permittivity_r2scan": 3.77, "share_of_exact_exchange": 0.265, "orbitals_of_the_edges_r2scan": {"valence": {"O 2p": 0.986, "Ga 4p": 0.005, "Ga 3d": 0.007}, "conduction": {"O 2s": 0.319, "O 2p": 0.01, "Ga 4s": 0.66, "Ga 4p": 0.011}}, "gap_eV": {"r²SCAN": 3.032, "HSE06": 4.18, "dielectric-dependent hybrid": 5.05, "that hybrid with spin–orbit coupling": 5.05}, "structure_before_relaxing_A": {"symbols": ["O", "O", "O", "O", "O", "O", "O", "O", "O", "O", "O", "O", "Ga", "Ga", "Ga", "Ga", "Ga", "Ga", "Ga", "Ga"], "cell": [[5.79, 0.0, 0.0], [-2.845791, 11.933369, 0.0], [0.0, 0.0, 3.039416]], "positions": [[0.167344, 1.969006, 0.0], [2.767448, 2.064473, 0.0], [0.076518, 5.918951, 0.0], [2.867691, 6.014418, 0.0], [0.176761, 9.868896, 0.0], [2.776865, 9.964363, 0.0], [4.290587, 0.047733, 1.519708], [1.599656, 3.902212, 1.519708], [4.19976, 3.997679, 1.519708], [-1.255551, 7.93569, 1.519708], [1.344553, 8.031157, 1.519708], [-1.346378, 11.885636, 1.519708], [3.004371, 4.057345, 0.0], [-0.060162, 7.876024, 0.0], [1.362733, 1.909339, 1.519708], [1.581476, 10.02403, 1.519708], [4.346929, 1.074003, 0.0], [-1.40272, 10.859366, 0.0], [0.020176, 4.892681, 1.519708], [2.924033, 7.040688, 1.519708]]}, "structure_after_relaxing_A": {"symbols": ["O", "O", "O", "O", "O", "O", "O", "O", "O", "O", "O", "O", "Ga", "Ga", "Ga", "Ga", "Ga", "Ga", "Ga", "Ga"], "cell": [[5.79, 0.0, 0.0], [-2.845791, 11.933369, 0.0], [0.0, 0.0, 3.038035]], "positions": [[0.162086, 1.958641, 0.0], [2.771233, 2.069643, 0.0], [0.070101, 5.927325, 0.0], [2.874108, 6.006044, 0.0], [0.172976, 9.863726, 0.0], [2.782123, 9.974728, 0.0], [4.297003, 0.039359, 1.519018], [1.595871, 3.897042, 1.519018], [4.205018, 4.008044, 1.519018], [-1.260809, 7.925326, 1.519018], [1.348338, 8.036327, 1.519018], [-1.352794, 11.89401, 1.519018], [2.997761, 4.069268, 0.0], [-0.053552, 7.864101, -0.0], [1.369343, 1.897417, 1.519018], [1.574866, 10.035952, 1.519018], [4.347691, 1.07233, 0.0], [-1.403482, 10.861039, -0.0], [0.019413, 4.894355, 1.519018], [2.924796, 7.039014, 1.519018]]}}, {"material": "β-Al₀.₇₅In₀.₂₅GaO₃", "is_an_ordered_model_of_an_alloy": true, "strains_along_the_cell_vectors_in_the_plane_percent": [0.0, 0.0], "principal_strains_in_the_plane_percent": [0.0, 0.0], "strain_along_the_growth_percent": -0.49, "mean_bonds_A": {"In–O": 2.13, "Al–O": 1.947, "Ga–O in tetrahedra": 1.844}, "electronic_permittivity_r2scan": 3.49, "share_of_exact_exchange": 0.287, "orbitals_of_the_edges_r2scan": {"valence": {"O 2p": 0.982, "Ga 3d": 0.01}, "conduction": {"O 2s": 0.294, "O 2p": 0.073, "In 5s": 0.153, "Al 3s": 0.122, "Ga 4s": 0.344, "Ga 4p": 0.009}}, "gap_eV": {"r²SCAN": 3.335, "HSE06": 4.442, "dielectric-dependent hybrid": 5.547, "that hybrid with spin–orbit coupling": 5.548}, "structure_before_relaxing_A": {"symbols": ["O", "O", "O", "O", "O", "O", "O", "O", "O", "O", "O", "O", "In", "Al", "Al", "Al", "Ga", "Ga", "Ga", "Ga"], "cell": [[5.79, 0.0, 0.0], [-2.845791, 11.933369, 0.0], [0.0, 0.0, 3.037]], "positions": [[0.167344, 1.969006, 0.0], [2.767448, 2.064473, 0.0], [0.076518, 5.918951, 0.0], [2.867691, 6.014418, 0.0], [0.176761, 9.868896, 0.0], [2.776865, 9.964363, 0.0], [4.290587, 0.047733, 1.5185], [1.599656, 3.902212, 1.5185], [4.19976, 3.997679, 1.5185], [-1.255551, 7.93569, 1.5185], [1.344553, 8.031157, 1.5185], [-1.346378, 11.885636, 1.5185], [3.004371, 4.057345, 0.0], [-0.060162, 7.876024, 0.0], [1.362733, 1.909339, 1.5185], [1.581476, 10.02403, 1.5185], [4.346929, 1.074003, 0.0], [-1.40272, 10.859366, 0.0], [0.020176, 4.892681, 1.5185], [2.924033, 7.040688, 1.5185]]}, "structure_after_relaxing_A": {"symbols": ["O", "O", "O", "O", "O", "O", "O", "O", "O", "O", "O", "O", "In", "Al", "Al", "Al", "Ga", "Ga", "Ga", "Ga"], "cell": [[5.79, 0.0, 0.0], [-2.845791, 11.933369, 0.0], [0.0, 0.0, 3.022105]], "positions": [[0.161648, 1.794958, -0.0], [2.673943, 1.900248, -0.0], [0.14448, 6.068286, 0.0], [2.919222, 6.204329, 0.0], [0.187159, 9.857999, -0.0], [2.715973, 9.954465, -0.0], [4.26565, -0.07098, 1.511052], [1.460451, 3.779613, 1.511052], [4.383364, 3.977913, 1.511052], [-1.143533, 7.99454, 1.511052], [1.336253, 8.132094, 1.511052], [-1.394857, 11.852549, 1.511052], [2.978129, 4.076707, 0.0], [0.004261, 7.948561, 0.0], [1.295653, 1.781348, 1.511052], [1.540155, 10.031874, 1.511052], [4.304867, 0.977028, -0.0], [-1.437656, 10.811824, -0.0], [0.067707, 5.015073, 1.511052], [2.979221, 7.245262, 1.511052]]}}], "superlattice": {"thicknesses_A": {"β-Al₀.₇₅In₀.₂₅GaO₃": 10.6, "β-Ga₂O₃": 10.6}, "atoms_held": [2, 5, 9, 12, 16, 19, 22, 25, 29, 32, 36, 39, 44, 47, 50, 53, 58, 61, 64, 67, 71, 74, 78, 81, 85, 88, 93, 96, 100, 103, 107, 110, 113, 116, 121, 124, 127, 130, 135, 138], "structure_before_relaxing_A": {"symbols": ["O", "O", "O", "O", "O", "O", "O", "O", "O", "O", "O", "O", "O", "O", "O", "O", "O", "O", "O", "O", "O", "O", "O", "O", "O", "O", "O", "O", "O", "O", "O", "O", "O", "O", "O", "O", "O", "O", "O", "O", "O", "O", "In", "In", "In", "In", "Al", "Al", "Al", "Al", "Al", "Al", "Al", "Al", "Al", "Al", "Ga", "Ga", "Ga", "Ga", "Ga", "Ga", "Ga", "Ga", "Ga", "Ga", "Ga", "Ga", "Ga", "Ga", "O", "O", "O", "O", "O", "O", "O", "O", "O", "O", "O", "O", "O", "O", "O", "O", "O", "O", "O", "O", "O", "O", "O", "O", "O", "O", "O", "O", "O", "O", "O", "O", "O", "O", "O", "O", "O", "O", "O", "O", "O", "O", "Ga", "Ga", "Ga", "Ga", "Ga", "Ga", "Ga", "Ga", "Ga", "Ga", "Ga", "Ga", "Ga", "Ga", "Ga", "Ga", "Ga", "Ga", "Ga", "Ga", "Ga", "Ga", "Ga", "Ga", "Ga", "Ga", "Ga", "Ga"], "cell": [[5.79, 0.0, 0.0], [-2.845791, 11.933369, 0.0], [0.0, 0.0, 21.21049]], "positions": [[0.161648, 1.794958, 0.0], [0.161648, 1.794958, 3.022105], [0.161648, 1.794958, 6.04421], [0.161648, 1.794958, 9.066315], [2.673943, 1.900248, 3.022105], [2.673943, 1.900248, 6.04421], [2.673943, 1.900248, 9.066315], [0.14448, 6.068286, 0.0], [0.14448, 6.068286, 3.022105], [0.14448, 6.068286, 6.04421], [0.14448, 6.068286, 9.066315], [2.919222, 6.204329, 3.022105], [2.919222, 6.204329, 6.04421], [2.919222, 6.204329, 9.066315], [0.187159, 9.857999, 0.0], [0.187159, 9.857999, 3.022105], [0.187159, 9.857999, 6.04421], [0.187159, 9.857999, 9.066315], [2.715973, 9.954465, 3.022105], [2.715973, 9.954465, 6.04421], [2.715973, 9.954465, 9.066315], [1.419859, 11.862389, 1.511052], [1.419859, 11.862389, 4.533157], [1.419859, 11.862389, 7.555262], [1.460451, 3.779613, 1.511052], [1.460451, 3.779613, 4.533157], [1.460451, 3.779613, 7.555262], [1.460451, 3.779613, 10.577367], [4.383364, 3.977913, 1.511052], [4.383364, 3.977913, 4.533157], [4.383364, 3.977913, 7.555262], [-1.143533, 7.99454, 1.511052], [-1.143533, 7.99454, 4.533157], [-1.143533, 7.99454, 7.555262], [-1.143533, 7.99454, 10.577367], [1.336253, 8.132094, 1.511052], [1.336253, 8.132094, 4.533157], [1.336253, 8.132094, 7.555262], [-1.394857, 11.852549, 1.511052], [-1.394857, 11.852549, 4.533157], [-1.394857, 11.852549, 7.555262], [-1.394857, 11.852549, 10.577367], [2.978129, 4.076707, 0.0], [2.978129, 4.076707, 3.022105], [2.978129, 4.076707, 6.04421], [2.978129, 4.076707, 9.066315], [0.004261, 7.948561, 3.022105], [0.004261, 7.948561, 6.04421], [0.004261, 7.948561, 9.066315], [1.295653, 1.781348, 1.511052], [1.295653, 1.781348, 4.533157], [1.295653, 1.781348, 7.555262], [1.540155, 10.031874, 1.511052], [1.540155, 10.031874, 4.533157], [1.540155, 10.031874, 7.555262], [1.540155, 10.031874, 10.577367], [4.304867, 0.977028, 0.0], [4.304867, 0.977028, 3.022105], [4.304867, 0.977028, 6.04421], [4.304867, 0.977028, 9.066315], [-1.437656, 10.811824, 3.022105], [-1.437656, 10.811824, 6.04421], [-1.437656, 10.811824, 9.066315], [0.067707, 5.015073, 1.511052], [0.067707, 5.015073, 4.533157], [0.067707, 5.015073, 7.555262], [2.979221, 7.245262, 1.511052], [2.979221, 7.245262, 4.533157], [2.979221, 7.245262, 7.555262], [2.979221, 7.245262, 10.577367], [0.162086, 1.958641, 12.096385], [0.162086, 1.958641, 15.13442], [0.162086, 1.958641, 18.172455], [2.771233, 2.069643, 12.096385], [2.771233, 2.069643, 15.13442], [2.771233, 2.069643, 18.172455], [2.771233, 2.069643, -0.0], [0.070101, 5.927325, 12.096385], [0.070101, 5.927325, 15.13442], [0.070101, 5.927325, 18.172455], [2.874108, 6.006044, 12.096385], [2.874108, 6.006044, 15.13442], [2.874108, 6.006044, 18.172455], [2.874108, 6.006044, -0.0], [0.172976, 9.863726, 12.096385], [0.172976, 9.863726, 15.13442], [0.172976, 9.863726, 18.172455], [2.782123, 9.974728, 12.096385], [2.782123, 9.974728, 15.13442], [2.782123, 9.974728, 18.172455], [2.782123, 9.974728, -0.0], [4.297003, 0.039359, 10.577368], [4.297003, 0.039359, 13.615403], [4.297003, 0.039359, 16.653438], [4.297003, 0.039359, 19.691473], [1.595871, 3.897042, 13.615403], [1.595871, 3.897042, 16.653438], [1.595871, 3.897042, 19.691473], [4.205018, 4.008044, 10.577368], [4.205018, 4.008044, 13.615403], [4.205018, 4.008044, 16.653438], [4.205018, 4.008044, 19.691473], [-1.260809, 7.925326, 13.615403], [-1.260809, 7.925326, 16.653438], [-1.260809, 7.925326, 19.691473], [1.348338, 8.036327, 10.577368], [1.348338, 8.036327, 13.615403], [1.348338, 8.036327, 16.653438], [1.348338, 8.036327, 19.691473], [-1.352794, 11.89401, 13.615403], [-1.352794, 11.89401, 16.653438], [-1.352794, 11.89401, 19.691473], [2.997761, 4.069268, 12.096385], [2.997761, 4.069268, 15.13442], [2.997761, 4.069268, 18.172455], [-0.053552, 7.864101, 12.096385], [-0.053552, 7.864101, 15.13442], [-0.053552, 7.864101, 18.172455], [-0.053552, 7.864101, -0.0], [1.369343, 1.897417, 10.577368], [1.369343, 1.897417, 13.615403], [1.369343, 1.897417, 16.653438], [1.369343, 1.897417, 19.691473], [1.574866, 10.035952, 13.615403], [1.574866, 10.035952, 16.653438], [1.574866, 10.035952, 19.691473], [4.347691, 1.07233, 12.096385], [4.347691, 1.07233, 15.13442], [4.347691, 1.07233, 18.172455], [-1.403482, 10.861039, 12.096385], [-1.403482, 10.861039, 15.13442], [-1.403482, 10.861039, 18.172455], [-1.403482, 10.861039, -0.0], [0.019413, 4.894355, 10.577368], [0.019413, 4.894355, 13.615403], [0.019413, 4.894355, 16.653438], [0.019413, 4.894355, 19.691473], [2.924796, 7.039014, 13.615403], [2.924796, 7.039014, 16.653438], [2.924796, 7.039014, 19.691473]]}, "structure_after_relaxing_A": {"symbols": ["O", "O", "O", "O", "O", "O", "O", "O", "O", "O", "O", "O", "O", "O", "O", "O", "O", "O", "O", "O", "O", "O", "O", "O", "O", "O", "O", "O", "O", "O", "O", "O", "O", "O", "O", "O", "O", "O", "O", "O", "O", "O", "In", "In", "In", "In", "Al", "Al", "Al", "Al", "Al", "Al", "Al", "Al", "Al", "Al", "Ga", "Ga", "Ga", "Ga", "Ga", "Ga", "Ga", "Ga", "Ga", "Ga", "Ga", "Ga", "Ga", "Ga", "O", "O", "O", "O", "O", "O", "O", "O", "O", "O", "O", "O", "O", "O", "O", "O", "O", "O", "O", "O", "O", "O", "O", "O", "O", "O", "O", "O", "O", "O", "O", "O", "O", "O", "O", "O", "O", "O", "O", "O", "O", "O", "Ga", "Ga", "Ga", "Ga", "Ga", "Ga", "Ga", "Ga", "Ga", "Ga", "Ga", "Ga", "Ga", "Ga", "Ga", "Ga", "Ga", "Ga", "Ga", "Ga", "Ga", "Ga", "Ga", "Ga", "Ga", "Ga", "Ga", "Ga"], "cell": [[5.79, 0.0, 0.0], [-2.845791, 11.933369, 0.0], [0.0, 0.0, 21.21049]], "positions": [[0.147495, 1.862238, 0.058053], [0.159218, 1.812501, 3.036153], [0.161648, 1.794958, 6.04421], [0.133865, 1.851597, 9.012367], [2.6735, 1.901561, 3.040368], [2.673943, 1.900248, 6.04421], [2.696501, 1.918346, 9.013074], [0.102293, 5.961736, -0.032123], [0.138346, 6.053038, 3.014633], [0.14448, 6.068286, 6.04421], [0.11167, 6.027382, 9.094231], [2.910256, 6.186157, 3.040424], [2.919222, 6.204329, 6.04421], [2.894229, 6.177704, 9.043435], [0.187339, 9.887734, 0.052481], [0.188317, 9.865097, 3.035439], [0.187159, 9.857999, 6.04421], [0.183399, 9.850926, 9.067055], [2.718231, 9.962224, 3.040997], [2.715973, 9.954465, 6.04421], [2.70754, 9.976561, 9.050231], [1.425917, 11.870151, 1.525544], [1.419859, 11.862389, 4.533157], [1.412907, 11.856291, 7.548559], [1.480676, 3.779661, 1.503331], [1.460451, 3.779613, 4.533157], [1.475827, 3.787313, 7.569244], [1.535597, 3.8658, 10.686405], [4.373178, 3.954731, 1.48735], [4.383364, 3.977913, 4.533157], [4.376963, 3.987655, 7.573858], [-1.175864, 7.99016, 1.582062], [-1.143533, 7.99454, 4.533157], [-1.143215, 7.9858, 7.552348], [-1.203018, 7.96112, 10.52255], [1.340606, 8.12784, 1.574693], [1.336253, 8.132094, 4.533157], [1.332959, 8.124113, 7.553275], [-1.395216, 11.877594, 1.527721], [-1.394857, 11.852549, 4.533157], [-1.397396, 11.858741, 7.554834], [-1.376232, 11.849, 10.572835], [2.994708, 4.079134, -0.051575], [2.98467, 4.073282, 3.015516], [2.978129, 4.076707, 6.04421], [3.001903, 4.075774, 9.118016], [0.010221, 7.940774, 3.043034], [0.004261, 7.948561, 6.04421], [-0.00136, 7.92295, 9.060081], [1.311932, 1.804595, 1.543808], [1.295653, 1.781348, 4.533157], [1.309429, 1.796185, 7.532758], [1.537151, 10.03397, 1.547441], [1.540155, 10.031874, 4.533157], [1.537698, 10.02637, 7.548357], [1.54009, 10.029346, 10.55309], [4.316446, 0.999752, 0.030652], [4.308281, 0.985891, 3.03349], [4.304867, 0.977028, 6.04421], [4.30946, 0.970177, 9.052736], [-1.435995, 10.813406, 3.025871], [-1.437656, 10.811824, 6.04421], [-1.436598, 10.806782, 9.058338], [0.067484, 4.975471, 1.518786], [0.067707, 5.015073, 4.533157], [0.075121, 5.007424, 7.557396], [2.96081, 7.228001, 1.533762], [2.979221, 7.245262, 4.533157], [2.978763, 7.238437, 7.555032], [2.944181, 7.152231, 10.589505], [0.142772, 1.891442, 12.098123], [0.162086, 1.958641, 15.13442], [0.159223, 1.913304, 18.169503], [2.757602, 2.046338, 12.097195], [2.771233, 2.069643, 15.13442], [2.756104, 2.050225, 18.174963], [2.694658, 1.92178, 0.060399], [0.097706, 5.987883, 12.130076], [0.070101, 5.927325, 15.13442], [0.090546, 5.971304, 18.14138], [2.885716, 6.043898, 12.071974], [2.874108, 6.006044, 15.13442], [2.881469, 6.023614, 18.191519], [2.901832, 6.185761, 0.029685], [0.183669, 9.876043, 12.050754], [0.172976, 9.863726, 15.13442], [0.177254, 9.875612, 18.160748], [2.740069, 9.958389, 12.026634], [2.782123, 9.974728, 15.13442], [2.779874, 9.956558, 18.179066], [2.746825, 9.953854, 0.078368], [4.276529, -0.04431, 10.586162], [4.287997, 0.024172, 13.624147], [4.297003, 0.039359, 16.653438], [4.289513, 0.022757, 19.688296], [1.590659, 3.895225, 13.621304], [1.595871, 3.897042, 16.653438], [1.540973, 3.859708, 19.589289], [4.294782, 3.994747, 10.748219], [4.20744, 4.021119, 13.640644], [4.205018, 4.008044, 16.653438], [4.285511, 3.973196, 19.531865], [-1.267156, 7.953006, 13.610994], [-1.260809, 7.925326, 16.653438], [-1.24114, 7.984295, 19.691715], [1.345603, 8.111129, 10.530253], [1.350048, 8.049887, 13.614846], [1.348338, 8.036327, 16.653438], [1.3418, 8.073691, 19.692729], [-1.365022, 11.866526, 13.602783], [-1.352794, 11.89401, 16.653438], [-1.379606, 11.8439, 19.698769], [2.987113, 4.06758, 12.151327], [2.997761, 4.069268, 15.13442], [2.983444, 4.060253, 18.126442], [-0.05197, 7.905379, 12.088539], [-0.053552, 7.864101, 15.13442], [-0.046629, 7.896812, 18.162195], [-0.039083, 7.907259, 0.010221], [1.308686, 1.83813, 10.56234], [1.36033, 1.871685, 13.603421], [1.369343, 1.897417, 16.653438], [1.316791, 1.836051, 19.710455], [1.581231, 10.034044, 13.602869], [1.574866, 10.035952, 16.653438], [1.580955, 10.045995, 19.713996], [4.316874, 1.027513, 12.085187], [4.347691, 1.07233, 15.13442], [4.330465, 1.064871, 18.173603], [-1.430581, 10.824325, 12.086606], [-1.403482, 10.861039, 15.13442], [-1.409774, 10.84902, 18.162771], [-1.427611, 10.834504, 0.022807], [0.03814, 4.969986, 10.61295], [0.020154, 4.905976, 13.614327], [0.019413, 4.894355, 16.653438], [0.031759, 4.937555, 19.644052], [2.925661, 7.047437, 13.614069], [2.924796, 7.039014, 16.653438], [2.937189, 7.123507, 19.671092]]}}, "run_times": ["r²SCAN relaxation of a strained layer in the DFT code, 2 runs (20 atoms): 23 to 53 s each on 16 vCPUs (AMD EPYC, Intel Xeon).", "r²SCAN bands and permittivity of a strained layer in the DFT code, 2 runs (20 atoms): 98 to 137 s each on 16 vCPUs (AMD EPYC, Intel Xeon).", "r²SCAN, HSE06, dielectric-dependent hybrid and spin–orbit levels of a strained layer in the DFT code, 2 runs (20 atoms): 137 to 141 s each on 16 vCPUs (AMD EPYC, Intel Xeon).", "r²SCAN relaxation of the superlattice (140 atoms): 277 s on 16 vCPUs (Intel Xeon)."]}